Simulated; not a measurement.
{"formula": "KBiCuBr6", "space_group": "C2", "property": "band gap", "method": {"name": "HSE06, without phonons or spin–orbit coupling", "program": "dft", "known_error": "In our tests on 44 magnetic insulators of 3d metals, HSE06 missed the measured gap, mostly an edge of absorption, by 0.7 eV on average, and was usually too wide."}, "notes": ["Whether the gap is direct is judged in the zone of the magnetic cell, which is twice as large as the crystal's primitive cell and folds its bands.", "Spin–orbit coupling, which is left out, may narrow this gap.", "In our tests on 266 insulators with bismuth, it took 0.45 eV off the gap in the median, and up to 1.7.", "HSE06 with spin–orbit coupling isn't set up here for magnets.", "The remaining notes are on the crystal's structure and ground state.", "r²SCAN binds monovalent Cu in halides too weakly against divalent Cu and the metal, by 0.3 to 0.5 eV for each Cu atom in our tests against measurement. So it makes the real CuCl, CuBr and CuI unstable, and halides with less Cu too stable.", "r²SCAN+rVV10 can choose the wrong magnetic order, or give one to a crystal that really has none."], "caution": "The crystal's structure or ground state is in some doubt; see the notes after the results.", "structure": {"cell": {"a": 7.369, "b": 11.785, "c": 6.932, "beta": 95.07}, "sites": [["K", "2a", 0, 0, 0], ["Bi", "2b", 0, 0.6636, 0.5], ["Cu", "2b", 0, 0.3184, 0.5], ["Br", "4c", 0.1245, 0.4629, 0.7278], ["Br", "4c", 0.1699, 0.1724, 0.6968], ["Br", "4c", 0.1938, 0.8052, 0.7616]], "relaxed_in": "r²SCAN+rVV10", "starting_structure": "a calculated one from the Alexandria database"}, "values": {"band_gap_eV": 1.89, "gap_type": "indirect", "least_direct_gap_eV": 1.98, "band_gap_with_spin_orbit_eV": null, "sizes_of_the_largest_moments_within_atomic_spheres_μB": {"Cu": 0.59}}, "ground_state": {"method": "r²SCAN+rVV10", "program": "dft", "energy_above_hull_meV_per_atom": 55, "band_gap_eV": 0.93, "band_gap_with_spin_orbit_eV": 0.85, "magnetic_order": "antiferromagnetic", "kind_of_order_is_decided_in_this_method": false}, "notes_on_the_results": {"notes": ["The remaining notes are on the crystal's structure and ground state.", "The magnetic order is undecided, since the lowest states are too close to rank with confidence.", "The gap depends on the order: in r²SCAN+rVV10 and on the same k-points, another state, with a net moment of 1.0 μB per formula unit, has a gap that is 0.09 eV narrower."]}, "run_times": {"this_property": ["HSE06 single point with band energies (18 atoms, 12 k-points, bands at 9 k-points, spin-polarised): 63 s on 32 vCPUs (Intel Xeon)."]}}